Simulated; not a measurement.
{"formula": "Fe6NiGe6", "space_group": "Immm", "property": "relaxed structure and formation energy", "method": {"name": "r²SCAN", "program": "dft", "known_error": "On magnetic metals in our tests, it missed measured formation enthalpies by 0.08 eV per atom and volumes by 2% on average. Its competing phases and elements may have used any of our builds. Put on one zero, their energies agreed within 0.13 meV per atom in nine of ten, but about one magnetic run in fifty ended in another state."}, "notes": ["A learned potential took the relaxation's first steps, and DFT finished it. No distortion of lower symmetry was looked for, except any that an order of spins or orbitals brings, so the crystal may be unstable against one.", "The hull is built from a list of measured and predicted phases of these elements, in the same method. Most of those were relaxed by a learned potential and then loosely by DFT, which in a few left the potential's cell as it was.", "In our tests the cohesive energies of 22 transition metals missed by 0.4 eV per atom on average, and a compound carries its elements' errors in proportion.", "The states at the Fermi level are averaged over about 0.1 eV.", "A label such as Fe1 counts that element's sites, in the structure's order.", "The formation energy is relative to ferromagnetic bcc Fe, ferromagnetic fcc Ni and diamond Ge.", "Our list of phases has no other structure of this formula, so none was compared.", "r²SCAN puts the magnetic metals Cr, Fe and Co too low in energy beside many of their compounds, so one that has been made can seem unstable, most of all where that element is among its competing phases. In our tests, the formation energies of CoSb, Co₂P, Zr₂Co, HfCo₂, FeGe, FeSi and Cr₃Si lay about 0.1 to 0.2 eV per atom above measured ones, but those of Pt's alloys with Cr or Fe (CrPt₃, FePt, FePt₃ and Fe₃Pt) lay about as far below.", "r²SCAN can give a metal moments that are too large, or that the real one lacks, and can choose the wrong order."], "structure": {"cell": {"a": 5.014, "b": 8.05, "c": 8.641}, "sites": [["Fe", "4g", 0, 0.2583, 0], ["Fe", "8k", 0.25, 0.25, 0.25], ["Ni", "2b", 0, 0.5, 0.5], ["Ge", "4h", 0, 0.1678, 0.5], ["Ge", "4i", 0, 0, 0.155], ["Ge", "4j", 0.5, 0, 0.3158]], "relaxed_in": "r²SCAN", "before_relaxation": {"source": "a calculated one from the Alexandria database", "space_group": "Immm", "cell": {"a": 5.021, "b": 7.943, "c": 8.663}, "sites": [["Fe", "4g", 0, 0.2558, 0], ["Fe", "8k", 0.25, 0.25, 0.25], ["Ni", "2b", 0, 0.5, 0.5], ["Ge", "4h", 0, 0.1682, 0.5], ["Ge", "4i", 0, 0, 0.1582], ["Ge", "4j", 0.5, 0, 0.3224]]}}, "values": {"formation_energy_eV_per_atom": 0.033, "energy_above_hull_meV_per_atom": 120, "cohesive_energy_eV_per_atom": 4.27, "band_gap_eV": 0.0, "states_at_fermi_level_per_eV_per_atom": 0.45, "unenhanced_sommerfeld_coefficient_mJ_per_K2_per_mol_of_atoms": 1.06, "density_g_per_cm3": 7.9, "volume_Å3_per_atom": 13.42, "magnetic_order": "antiferromagnetic", "kind_of_order_is_decided_in_this_method": true, "net_moment_μB_per_formula_unit": 0.0, "dimensions_of_bonding": 3, "is_polar": false, "nearest_neighbours_Å": {"Fe–Ge": 2.44, "Ni–Ge": 2.67}, "neighbours": {"Fe1": "6 Ge (2 at 2.47, 2 at 2.51 and 2 at 2.58 Å) and 4 Fe at 2.50 Å", "Fe2": "6 Ge (2 at 2.44, 2 at 2.51 and 2 at 2.58 Å) and 4 Fe (2 at 2.50 and 2 at 2.51 Å)", "Ni": "8 Ge (2 at 2.67, 2 at 2.73 and 4 at 2.84 Å)", "Ge1": "6 Fe at 2.58 Å, 1 Ni at 2.67 Å and 1 Ge at 2.70 Å", "Ge2": "6 Fe (2 at 2.47 and 4 at 2.51 Å), 3 Ge (1 at 2.68 and 2 at 2.87 Å) and 2 Ni at 2.84 Å", "Ge3": "6 Fe (4 at 2.44 and 2 at 2.51 Å), 1 Ni at 2.73 Å and 2 Ge at 2.87 Å"}, "shortest_distances_of_other_pairs_Å": {"Fe–Ni": 3.21}, "lowest_mixture_of_other_formulas": [{"formula": "Fe3Ge", "space_group": "Pm-3m", "share_of_atoms": 0.615, "formation_energy_eV_per_atom": -0.075, "structure_is_from": "the Materials Project"}, {"formula": "Ge", "share_of_atoms": 0.231}, {"formula": "NiGe", "space_group": "Pnma", "share_of_atoms": 0.154, "formation_energy_eV_per_atom": -0.263, "structure_is_from": "the Materials Project"}], "energy_above_that_mixture_meV_per_atom": 120}, "run_times": {"relaxation_and_ground_state": ["The learned potential PET-OMat, first guess at the structure, which DFT may not use (13 atoms): 12 s on 4 vCPUs (AMD EPYC).", "r²SCAN single point, 2 runs (13 atoms): 7 s (256 k-points, light settings) and 20 s (72 k-points, spin-polarised) on 4 vCPUs.", "r²SCAN single point, 25 runs (spin-polarised): from 9 s (13 atoms, 256 k-points, light settings) to 1.7 min (26 atoms, 270 k-points) on 16 vCPUs, summing to 12 min.", "r²SCAN relaxation, 4 runs (spin-polarised): from 43 s (13 atoms, 256 k-points, 7 steps) to 3.0 min (13 atoms, 256 k-points, 9 steps) on 16 vCPUs (Intel Xeon), summing to 5.6 min.", "r²SCAN single point with band energies (26 atoms, 270 k-points, bands at 137 k-points, spin-polarised): 72 s on 16 vCPUs (AMD EPYC).", "Together these used 5.1 vCPU-hours."]}}